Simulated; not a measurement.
{"formula": "BaAl2Si3O4N4", "space_group": "Cmc2_1", "property": "electronic permittivity and Born charges", "method": {"name": "HSE06 perturbation theory, with the ions held, on the structure from r²SCAN", "program": "dft", "known_error": "In our tests of HSE06 on 19 crystals without moments, the electronic permittivity was typically 2% from the measured one, and at worst 35% too low."}, "notes": ["The indices and the reflectance, at normal incidence, hold well below the gap and above the vibrations, and the polarisability is by Clausius and Mossotti's relation. A single permittivity is a mean over directions, and the single index and the reflectance follow from the mean electronic permittivity. The principal indices are listed lowest first, and the birefringence is their spread.", "Tensors have x along a and y in the plane of a and b, and a Born tensor is that of the atom at its site's listed position, with a row for each direction of the field. An element's sites are numbered in the structure's order.", "The remaining notes are on the crystal's structure and ground state.", "The gap in r²SCAN is typically 20 to 30% too narrow, by our tests."], "caution": "Some of these results are doubtful; see the notes after them.", "structure": {"cell": {"a": 5.729, "b": 13.524, "c": 9.508}, "sites": [["Ba", "4a", 0, 0.0165, 0], ["Al", "4a", 0, 0.2873, 0.0377], ["Al", "4a", 0, 0.4736, 0.2541], ["Si", "4a", 0, 0.298, 0.4853], ["Si", "8b", 0.2445, 0.3265, 0.7606], ["O", "4a", 0, 0.4068, 0.4104], ["O", "4a", 0, 0.4068, 0.1016], ["O", "8b", 0.2494, 0.0502, 0.2592], ["N", "4a", 0, 0.2081, 0.35], ["N", "4a", 0, 0.2874, 0.8446], ["N", "8b", 0.246, 0.2893, 0.5881]], "relaxed_in": "r²SCAN", "starting_structure": "a calculated one from the Open Quantum Materials Database"}, "values": {"electronic_permittivity": 3.14, "refractive_index": 1.77, "principal_refractive_indices": [1.731, 1.784, 1.8], "birefringence": 0.068, "reflectance_below_the_gap": 0.078, "electronic_polarisability_Å3_per_formula_unit": 18.3, "electronic_permittivity_tensor": [[3.24, 0, 0], [0, 3.0, 0], [0, 0, 3.18]], "born_charges_e": [{"site": "Ba", "mean": 2.74, "tensor": [[2.83, 0, 0], [0, 2.7, 0.62], [0, 0.52, 2.7]]}, {"site": "Al1", "mean": 2.59, "tensor": [[2.51, 0, 0], [0, 2.5, -0.27], [0, -0.17, 2.75]]}, {"site": "Al2", "mean": 2.7, "tensor": [[2.27, 0, 0], [0, 3.13, -0.06], [0, -0.03, 2.7]]}, {"site": "Si1", "mean": 3.19, "tensor": [[3.29, 0, 0], [0, 2.79, 0.37], [0, 0.3, 3.5]]}, {"site": "Si2", "mean": 3.03, "tensor": [[3.42, -0.05, 0.04], [-0.09, 2.55, 0.04], [0.01, 0.08, 3.13]]}, {"site": "O1", "mean": -1.98, "tensor": [[-1.5, 0, 0], [0, -2.37, 0.69], [0, 0.67, -2.06]]}, {"site": "O2", "mean": -1.9, "tensor": [[-1.45, 0, 0], [0, -2.32, -0.45], [0, -0.48, -1.94]]}, {"site": "O3", "mean": -1.99, "tensor": [[-1.82, 0.18, 0.04], [0.22, -2.49, 0.07], [-0.03, 0.11, -1.66]]}, {"site": "N1", "mean": -2.37, "tensor": [[-2.8, 0, 0], [0, -1.82, -0.63], [0, -0.59, -2.5]]}, {"site": "N2", "mean": -2.28, "tensor": [[-2.88, 0, 0], [0, -1.41, 0.37], [0, 0.31, -2.54]]}, {"site": "N3", "mean": -2.39, "tensor": [[-2.74, 0.17, -0.29], [0.19, -1.66, -0.34], [-0.29, -0.37, -2.76]]}]}, "ground_state": {"method": "r²SCAN", "program": "dft", "energy_above_hull_meV_per_atom": 0, "magnetic_order": "none"}, "notes_on_the_results": {"notes": ["The structure's stability wasn't tested in HSE06. In r²SCAN a vibration at Γ is imaginary, at 33i cm⁻¹."]}, "run_times": {"this_property": ["HSE06 single point (28 atoms, 12 k-points): 22 s on 16 vCPUs (AMD EPYC).", "HSE06 DFPT permittivity and Born charges with their ground state (28 atoms, 12 k-points, further k-points of its own for the field's response): 74 s on 16 vCPUs (AMD EPYC).", "Together these used 26 vCPU-minutes."]}}